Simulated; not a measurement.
{"formula": "TaWMoMn", "space_group": "F-43m", "property": "optical response and colour of a metal", "method": {"name": "r²SCAN", "program": "dft", "known_error": "In our tests on 21 metals, its reflectance near 633 nm missed the measured one by 4 percentage points in the median, but by 19 to 28 in copper, TiN and AuAl₂, and in an earlier test by 38 in VN."}, "notes": ["The spectrum is that of independent particles, without local fields or spin–orbit coupling. The free electrons' damping isn't calculated, but taken as 0.1 eV. The transitions between bands are smeared by 0.1 eV, and their lifetimes, which would smooth peaks and dips, are left out.", "A reflectance is a flat surface's at normal incidence, and the colour is that of its mirror reflection in daylight. They and ε are means over polarisations. The film is free-standing and has that mean ε, and the sunlight is AM1.5G. The sphere is far smaller than the wavelength, and a value for a range is a mean over photon energy.", "The lowest plasmon is taken as the first energy at which ε₁ rises through zero with an ε₂ under 2, or under 5 if that zero is sharp. The strongest peak of energy loss can lie far higher. Over 8 eV ε₁ often grazes zero, so the plasmon can be many eV wide, and another zero could have counted. Its energy hasn't been tested against measurement."], "structure": {"cell": {"a": 6.206}, "sites": [["Ta", "4a", 0, 0, 0], ["W", "4b", 0.5, 0.5, 0.5], ["Mo", "4c", 0.25, 0.25, 0.25], ["Mn", "4d", 0.75, 0.75, 0.75]], "relaxed_in": "r²SCAN", "starting_structure": "a calculated one from the Alexandria database"}, "values": {"unscreened_plasma_energy_of_free_electrons_eV": 3.26, "lowest_plasmon_eV": 15.88, "interband_onset_eV": null, "reflectance_percent": {"450 nm": 61, "550 nm": 60, "633 nm": 65, "650 nm": 65}, "permittivity_at_633_nm": {"ε1": -1.0, "ε2": 41}, "interband_ε2": {"0.5 eV": 75, "0.75 eV": 26, "1 eV": 26, "1.25 eV": 49, "1.5 eV": 64, "2 eV": 39, "3 eV": 28, "5 eV": 17}, "plasmonic_quality_−ε1/ε2_at_633_nm": 0.03, "colour_CIELAB": {"L*": 82, "a*": 3, "b*": 1, "C*": 3}, "sunlight_absorbed_by_an_opaque_piece_percent": 37, "daylight_through_a_10_nm_film_percent": 12, "absorption_of_a_small_sphere_in_water_um2_per_um3": {"400 to 700 nm": 8.0, "700 to 1350 nm": 2.0}, "mean_interband_ε2_from_800_to_2500_nm": 42}, "ground_state": {"method": "r²SCAN", "program": "dft", "energy_above_hull_meV_per_atom": 129, "magnetic_order": "none"}, "notes_on_the_results": {"notes": ["The mean ε₁ first rises through zero at 0.71 eV, but with an ε₂ of 30 that is too damped to count as a plasmon. The lowest zero that is sharp, or has little loss, is the plasmon at 15.88 eV.", "Up to 8 eV, the mean ε₂ of the transitions between bands has a local peak of 69 at 1.6 eV. It is already over 1 at 0.3 eV, the lowest energy that is looked at, so no onset is given. A clear window, in which it stays under 1 just above the plasmon, is looked for only where the plasmon lies under 5 eV.", "Between 0.5 and 5 eV, a small sphere of it in water absorbs with its most prominent peak at 4.80 eV, where its cross-section for each volume is 37 μm² per μm³ and ε is −3.6 + 14i. The sphere's plasmon needs ε₁ near −3.5 and a small ε₂.", "The remaining notes are on the crystal's structure and ground state.", "Spin–orbit coupling takes the ground state's density of states at the Fermi level from 0.31 to 0.16 per eV per atom."]}, "run_times": {"this_property": ["r²SCAN single point with independent-particle optics (4 atoms, 1,024 k-points, 68 bands, k·p interpolation between the k-points): 44 s on 4 vCPUs (Intel Xeon)."]}}